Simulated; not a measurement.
{"formula": "Mo3Cr", "space_group": "Cmmm", "property": "orbital make-up of the electronic states", "method": {"name": "r²SCAN, with Löwdin's projections of the states", "program": "our DFT code", "known_error": "In our tests on 61 crystals, our DFT code and VASP agreed within 0.05 eV on a centre and 1 point on a share nine times in ten, but another choice of orbitals often changes a share by 10 to 60% of itself, and typically moves a centre by 0.1 eV, or by 0.3 for an early metal's d and 0.7 for a metal's p."}, "notes": ["Our DFT code projects the states on free atoms' orbitals, made orthogonal by Löwdin's method, and our own script averages over energy, so counts and shares are approximate.", "A shell's centre is the mean energy of the middle 80% of its filled states, over all its element's atoms, and its marks are the means around their 10% and 90% points. Its count includes its share of the bonds, so a formally empty shell has one too.", "Energies are from the Fermi level, and states are counted down to −17 eV. A shell may have gaps between its marks, so its centre is a mean and needn't be a level. Weight in a distant band can pull a mark far out, and the centre too.", "Densities of states are of both spins, and are converged to about 5%, except beside narrow peaks and in dips. Those at the Fermi level are averaged over about 0.1 eV, so beside a steep edge they take in its tail.", "The rest of the states lies in shells that aren't named, such as most elements' outer s, or in no orbital, as between the atoms. Most metals' empty p shells aren't projected on, so their neighbours' counts and shares take in part of that weight.", "The remaining notes are on the crystal's structure and ground state.", "r²SCAN puts the magnetic metals Cr, Fe and Co too low in energy beside many of their compounds, so one that has been made can seem unstable, most of all where that element is among its competing phases.", "r²SCAN can give a metal moments that are too large, or that the real one lacks, and can choose the wrong order."], "structure": {"cell": {"a": 3.121, "b": 4.39, "c": 8.778}, "sites": [["Mo", "2a", 0, 0, 0], ["Mo", "4l", 0, 0.5, 0.2552], ["Cr", "2d", 0, 0, 0.5]], "relaxed_in": "r²SCAN", "starting_structure": "a calculated one from the Alexandria database"}, "values": {"filled_shells": {"Mo 4d": {"electrons_per_atom": 5.2, "centre_eV": -2.9, "lower_mark_eV": -4.7, "upper_mark_eV": -1.0}, "Cr 3d": {"electrons_per_atom": 5.0, "centre_eV": -2.36, "lower_mark_eV": -4.0, "upper_mark_eV": -1.0}}, "states_at_the_fermi_level_per_eV_per_atom": 0.33, "mean_states_per_eV_per_atom_in_ranges_from_the_fermi_level": {"−1.5 to 0 eV": 0.71, "−0.3 to 0 eV": 0.37, "0 to 0.3 eV": 0.39, "0 to 1.5 eV": 1.0}, "shares_at_the_fermi_level_percent": {"Mo 4d": 61, "Cr 3d": 20, "the rest": 19}, "states_at_the_fermi_level_per_eV_per_atom_of_its_element": {"Mo 4d": 0.27, "Cr 3d": 0.27}}, "ground_state": {"method": "r²SCAN", "program": "our DFT code", "energy_above_hull_meV_per_atom": 82, "magnetic_order": "antiferromagnetic"}, "notes_on_the_results": {"notes": ["Within 1.5 eV of the Fermi level the density of states, per eV and atom and averaged over about 0.1 eV, is highest (1.36) at the lower end of that range. Within 1.5 eV of the Fermi level it is lowest (0.33) at −0.05 eV."]}, "run_times": {"this_property": ["Our DFT code, r²SCAN single point with density of states (8 atoms, 352 k-points, 2,520-point k-mesh for the density of states, spin-polarised): 47 s on 16 vCPUs (Intel Xeon)."]}}